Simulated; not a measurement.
{"formula": "PdAlSi", "space_group": "F-43m", "property": "optical response and colour of a metal", "method": {"name": "r²SCAN", "program": "dft", "known_error": "In our tests on 21 metals, its reflectance near 633 nm missed the measured one by 4 percentage points in the median, but by 19 to 28 in copper, TiN and AuAl₂, and in an earlier test by 38 in VN."}, "notes": ["The spectrum is that of independent particles, without local fields or spin–orbit coupling. The free electrons' damping isn't calculated, but taken as 0.1 eV. The transitions between bands are smeared by 0.1 eV, and their lifetimes, which would smooth peaks and dips, are left out.", "A reflectance is a flat surface's at normal incidence, and the colour is that of its mirror reflection in daylight. They and ε are means over polarisations. The film is free-standing and has that mean ε, and the sunlight is AM1.5G. The sphere is far smaller than the wavelength, and a value for a range is a mean over photon energy. The dip is the lowest clear local minimum from 390 to 750 nm, and its place is only rough.", "The lowest plasmon is taken as the first energy at which ε₁ rises through zero with an ε₂ under 2, or under 5 if that zero is sharp. The strongest peak of energy loss can lie far higher. Over 8 eV ε₁ often grazes zero, so the plasmon can be many eV wide, and another zero could have counted. Its energy hasn't been tested against measurement."], "values": {"unscreened_plasma_energy_of_free_electrons_eV": 7.45, "lowest_plasmon_eV": 17.1, "interband_onset_eV": null, "reflectance_percent": {"450 nm": 35, "550 nm": 20, "633 nm": 52, "650 nm": 61}, "permittivity_at_633_nm": {"ε1": -2.9, "ε2": 3.1}, "dip_in_reflectance": {"wavelength_nm": 540, "reflectance_percent": 20}, "interband_ε2": {"0.5 eV": 30, "0.75 eV": 5.9, "1 eV": 2.2, "1.25 eV": 1.3, "1.5 eV": 1.0, "2 eV": 2.5, "3 eV": 16, "5 eV": 6.8}, "plasmonic_quality_−ε1/ε2_at_633_nm": 0.94, "colour_CIELAB": {"L*": 58, "a*": 31, "b*": -11, "C*": 32}, "sunlight_absorbed_by_an_opaque_piece_percent": 33, "daylight_through_a_10_nm_film_percent": 67, "absorption_of_a_small_sphere_in_water_um2_per_um3": {"400 to 700 nm": 24, "700 to 1350 nm": 3.8}, "mean_interband_ε2_from_800_to_2500_nm": 5.2}, "structure": {"cell": {"a": 5.787}, "sites": [["Pd", "4a", 0, 0, 0], ["Al", "4c", 0.25, 0.25, 0.25], ["Si", "4d", 0.75, 0.75, 0.75]], "relaxed_in": "r²SCAN", "starting_structure": "a calculated one from the Alexandria database"}, "ground_state": {"method": "r²SCAN", "program": "dft", "energy_above_hull_meV_per_atom": 120, "magnetic_order": "none"}, "notes_on_the_results": {"notes": ["The mean ε₁ first rises through zero at 2.13 eV, but with an ε₂ of 3.5 that is too damped to count as a plasmon. With such a loss a zero counts only if its width is under a fifth of its energy, and this one's width is 0.46 eV. The lowest zero that is sharp, or has little loss, is the plasmon at 17.10 eV.", "Up to 8 eV, the mean ε₂ of the transitions between bands has a local peak of 16 at 3.1 eV. It is already over 1 at 0.3 eV, the lowest energy that is looked at, so no onset is given. A clear window, in which it stays under 1 just above the plasmon, is looked for only where the plasmon lies under 5 eV.", "Between 0.5 and 5 eV, a small sphere of it in water absorbs with its most prominent peak at 1.92 eV, where its cross-section for each volume is 69 μm² per μm³ and ε is −3.6 + 3.0i. The sphere's plasmon needs ε₁ near −3.5 and a small ε₂."]}, "run_times": {"this_property": ["r²SCAN single point with independent-particle optics (3 atoms, 11×11×11 k-mesh, 34 bands, k·p interpolation between the k-points): 34 s on 4 vCPUs (Intel Xeon)."]}}